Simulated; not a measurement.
{"material": "amorphous Si₀.₇Mg₀.₃O₁.₇ on SiGe", "family": "amorphous insulators on silicon, germanium and other cubic channels", "design": {"channel": "SiGe", "host": "Si", "guest": "Mg", "share": 0.3, "nitrogen": 0}, "what": "one cell of amorphous Si₀.₇Mg₀.₃O₁.₇", "formula": "Mg13O75Si31", "method": "Quenched from the melt with the learned potential PET-MAD, which also gave the vibrations, and relaxed with its cell in r²SCAN (our DFT code). The gap with vibrations is from one snapshot, so its difference from the gap at rest is noisy. A gap is at Γ. It passes over one filled level for every 20 anions, and up to as many empty ones that are spread over fewer than ten atoms. The optical permittivity is from r²SCAN in VASP.", "check_against_measurements": {"summary": "This method failed its check, against internal photoemission from one group on 12 channels and photoemission from seven groups on silicon. Between channels, a change in the insulator's conduction edge over the channel's valence edge was 0.68 eV off (root mean square), where 0.5 was allowed and predicting no change gives 0.70. A change of insulator was 0.69 eV off for electrons, against 0.64, and 0.87 for holes, against 0.92. Without silica, both were about twice as far off as predicting no change. Against internal photoemission, the conduction edges of insulators other than silica lay 0.5 eV too low on silicon, on average, and 0.5 eV too high on germanium. Barriers for holes were 0.7 eV too high on average, and Al₂O₃'s and HfO₂'s on silicon 0.9 to 2.3 eV too high. Nine of the alloy channels weren't compared, SiGe among them. The channel's gap, which the barrier for electrons subtracts, is unchecked, as are the density, the permittivity and the bonds.", "properties": {}}, "caveats": ["By our own rule, a cell is partly crystallised if its cations' strongest Bragg peak is over half a perfect crystal's. Glassy ones have 0.15 to 0.4 of it, and some lie between.", "The hybrid's gaps of these glasses can miss those of real films by about 2 eV either way. Silica's is 9.9 eV against a measured 8.9 (Afanas'ev and Stesmans, 2000)."], "quench_ps": 14.7, "partly_crystallised": false, "density_g_cm3": 2.385, "optical_permittivity_zz": 2.257, "gap_ev": {"r2scan": 4.798, "hse06": 5.893, "dielectric_dependent_pbe0": 8.581, "dielectric_dependent_pbe0_with_vibrations": 8.368}, "cations": {"Mg": {"anions_around": 4.538, "median_bond_angstrom": 2.015}, "Si": {"anions_around": 4.0, "median_bond_angstrom": 1.621}}, "largest_force_left_ev_angstrom": 0.018, "structure_from_learned_potential": {"lattice_angstrom": [[11.826, 0.0, 0.0], [0.0, 11.826, 0.0], [0.0, 0.0, 11.826]], "sites_fractional": [["O", 0.4492, 0.5785, 0.3219], ["O", 0.0003, 0.0892, 0.6505], ["O", 0.755, 0.7378, 0.4693], ["O", 0.4291, 0.2644, 0.777], ["Si", 0.3717, 0.8081, 0.7422], ["Si", 0.1176, 0.7801, 0.6996], ["Mg", 0.6506, 0.5231, 0.099], ["Si", 0.8172, 0.6182, 0.4538], ["O", 0.2499, 0.0275, 0.4111], ["O", 0.1599, 0.5667, 0.3366], ["O", 0.0361, 0.9943, 0.4442], ["Si", 0.7129, 0.0918, 0.9495], ["Si", 0.9415, 0.6289, 0.2282], ["O", 0.0599, 0.4866, 0.5268], ["Mg", 0.7889, 0.0381, 0.2036], ["Si", 0.7772, 0.8587, 0.8747], ["Mg", 0.9413, 0.0907, 0.8184], ["O", 0.3691, 0.3688, 0.2978], ["O", 0.2857, 0.4474, 0.4932], ["Mg", 0.1331, 0.3289, 0.9966], ["O", 0.0367, 0.7331, 0.2156], ["Si", 0.131, 0.0162, 0.3478], ["O", 0.4216, 0.0601, 0.8766], ["Si", 0.4635, 0.4019, 0.7959], ["O", 0.2637, 0.0081, 0.0085], ["O", 0.4538, 0.0329, 0.4953], ["Si", 0.017, 0.2306, 0.6341], ["O", 0.0639, 0.3089, 0.1498], ["O", 0.775, 0.3055, 0.3802], ["O", 0.801, 0.403, 0.8183], ["O", 0.8908, 0.1839, 0.1818], ["O", 0.7394, 0.9924, 0.3684], ["O", 0.6939, 0.9668, 0.8939], ["Si", 0.9356, 0.3797, 0.8241], ["O", 0.4493, 0.657, 0.5256], ["O", 0.2503, 0.7966, 0.6787], ["O", 0.1952, 0.2044, 0.8953], ["O", 0.8282, 0.6825, 0.1763], ["O", 0.1345, 0.9062, 0.2607], ["Si", 0.0275, 0.868, 0.1738], ["Si", 0.731, 0.7565, 0.1126], ["Si", 0.5022, 0.1455, 0.8103], ["O", 0.6811, 0.0999, 0.0827], ["Si", 0.3821, 0.9548, 0.9597], ["O", 0.6204, 0.6128, 0.6517], ["O", 0.7467, 0.1436, 0.5355], ["O", 0.6427, 0.9398, 0.5634], ["O", 0.9921, 0.5179, 0.1721], ["Si", 0.7931, 0.2719, 0.5133], ["O", 0.0611, 0.8602, 0.0398], ["Si", 0.519, 0.99, 0.6067], ["Si", 0.0246, 0.1794, 0.1738], ["Si", 0.166, 0.0887, 0.9626], ["O", 0.9224, 0.6221, 0.366], ["O", 0.7287, 0.5236, 0.4118], ["O", 0.2917, 0.0834, 0.6346], ["O", 0.9818, 0.3798, 0.9501], ["O", 0.8669, 0.5798, 0.5819], ["Si", 0.3276, 0.0902, 0.5061], ["Mg", 0.1763, 0.7296, 0.313], ["O", 0.6768, 0.3536, 0.0194], ["Si", 0.996, 0.5515, 0.6272], ["O", 0.1624, 0.354, 0.366], ["Si", 0.6967, 0.428, 0.9087], ["O", 0.3383, 0.2215, 0.4617], ["O", 0.1429, 0.2702, 0.6337], ["O", 0.4389, 0.4773, 0.6837], ["O", 0.6073, 0.1724, 0.8932], ["O", 0.83, 0.144, 0.9149], ["Si", 0.2965, 0.3364, 0.4089], ["O", 0.7718, 0.4476, 0.203], ["O", 0.5996, 0.4094, 0.808], ["O", 0.4681, 0.4746, 0.1271], ["Si", 0.9878, 0.9771, 0.5689], ["Mg", 0.5788, 0.2295, 0.0604], ["O", 0.9317, 0.2673, 0.5347], ["O", 0.3517, 0.8554, 0.8677], ["Mg", 0.1415, 0.4441, 0.2086], ["O", 0.0763, 0.1153, 0.0611], ["O", 0.6949, 0.8675, 0.1861], ["O", 0.4248, 0.2706, 0.0534], ["O", 0.05, 0.8769, 0.633], ["O", 0.0888, 0.7874, 0.8335], ["Si", 0.484, 0.6057, 0.6475], ["Mg", 0.2569, 0.2069, 0.7328], ["O", 0.9081, 0.9171, 0.8688], ["Si", 0.4352, 0.6979, 0.3929], ["Mg", 0.6858, 0.8355, 0.3507], ["Mg", 0.7136, 0.4814, 0.6821], ["Mg", 0.6915, 0.7661, 0.6226], ["O", 0.8548, 0.9507, 0.5611], ["O", 0.9202, 0.939, 0.1964], ["O", 0.4275, 0.6841, 0.7455], ["Si", 0.7477, 0.0134, 0.5004], ["Mg", 0.9013, 0.3741, 0.1208], ["O", 0.7064, 0.554, 0.9479], ["O", 0.4002, 0.4429, 0.9095], ["Si", 0.4672, 0.4586, 0.2661], ["O", 0.6152, 0.684, 0.1198], ["O", 0.0964, 0.1271, 0.2792], ["O", 0.9879, 0.4759, 0.7397], ["O", 0.7557, 0.7935, 0.7626], ["O", 0.5312, 0.7822, 0.3414], ["Mg", 0.5258, 0.8192, 0.1715], ["Si", 0.3815, 0.3968, 0.0416], ["O", 0.5454, 0.0929, 0.6927], ["O", 0.4605, 0.8846, 0.6698], ["O", 0.2499, 0.4213, 0.0735], ["Si", 0.1608, 0.4779, 0.4383], ["O", 0.4569, 0.9113, 0.0598], ["O", 0.5845, 0.398, 0.3005], ["Si", 0.0362, 0.8866, 0.9096], ["Si", 0.7197, 0.4174, 0.3239], ["O", 0.9617, 0.258, 0.7611], ["O", 0.7829, 0.7875, 0.9906], ["O", 0.0899, 0.0114, 0.8726], ["O", 0.3162, 0.7543, 0.3729], ["O", 0.7303, 0.3561, 0.5923], ["O", 0.0708, 0.6617, 0.6524]]}, "structure_after_r2scan": {"lattice_angstrom": [[12.002, 0.076, 0.056], [0.076, 11.914, 0.271], [0.056, 0.271, 11.626]], "sites_fractional": [["O", 0.4309, 0.5926, 0.3101], ["O", 0.9863, 0.0911, 0.6469], ["O", 0.7574, 0.7362, 0.4681], ["O", 0.4334, 0.2605, 0.771], ["Si", 0.3681, 0.8033, 0.742], ["Si", 0.1165, 0.7825, 0.7022], ["Mg", 0.6526, 0.517, 0.1018], ["Si", 0.8229, 0.6193, 0.4545], ["O", 0.2514, 0.0231, 0.4155], ["O", 0.1689, 0.5697, 0.3361], ["O", 0.0353, 0.0053, 0.4421], ["Si", 0.7094, 0.0883, 0.9504], ["Si", 0.9516, 0.6346, 0.2316], ["O", 0.0693, 0.4942, 0.5323], ["Mg", 0.7922, 0.0345, 0.2049], ["Si", 0.7812, 0.8602, 0.8741], ["Mg", 0.935, 0.0935, 0.8174], ["O", 0.3889, 0.3728, 0.3108], ["O", 0.2883, 0.4419, 0.5014], ["Mg", 0.1306, 0.3157, 0.9994], ["O", 0.0453, 0.7358, 0.2196], ["Si", 0.1358, 0.018, 0.349], ["O", 0.4195, 0.0552, 0.8757], ["Si", 0.4653, 0.3942, 0.7945], ["O", 0.2573, 0.0047, 0.004], ["O", 0.4542, 0.0322, 0.4945], ["Si", 0.0072, 0.2308, 0.626], ["O", 0.053, 0.3155, 0.1594], ["O", 0.7536, 0.3076, 0.3785], ["O", 0.7996, 0.3982, 0.8203], ["O", 0.8973, 0.164, 0.1915], ["O", 0.7325, 0.9915, 0.3658], ["O", 0.696, 0.9643, 0.8976], ["Si", 0.933, 0.3759, 0.8241], ["O", 0.4535, 0.6517, 0.5229], ["O", 0.2482, 0.7916, 0.6788], ["O", 0.1998, 0.2061, 0.8831], ["O", 0.8369, 0.6856, 0.1829], ["O", 0.1341, 0.9089, 0.2651], ["Si", 0.0286, 0.8706, 0.1807], ["Si", 0.7369, 0.7523, 0.1151], ["Si", 0.501, 0.1401, 0.8082], ["O", 0.6802, 0.0942, 0.0861], ["Si", 0.3747, 0.949, 0.9573], ["O", 0.621, 0.6128, 0.6568], ["O", 0.7444, 0.1389, 0.533], ["O", 0.6426, 0.9362, 0.5651], ["O", 0.0029, 0.5296, 0.1696], ["Si", 0.7807, 0.2699, 0.513], ["O", 0.0603, 0.8716, 0.0439], ["Si", 0.5196, 0.9856, 0.6074], ["Si", 0.0256, 0.1827, 0.1774], ["Si", 0.1659, 0.0926, 0.9555], ["O", 0.9318, 0.6219, 0.3714], ["O", 0.7394, 0.5248, 0.4128], ["O", 0.2927, 0.0768, 0.6392], ["O", 0.9805, 0.3736, 0.9512], ["O", 0.8703, 0.5781, 0.5851], ["Si", 0.3279, 0.0848, 0.5076], ["Mg", 0.1832, 0.7322, 0.3154], ["O", 0.6696, 0.3494, 0.0274], ["Si", 0.9993, 0.5556, 0.6305], ["O", 0.1729, 0.3598, 0.3657], ["Si", 0.6939, 0.4221, 0.9115], ["O", 0.3364, 0.2173, 0.4639], ["O", 0.133, 0.2623, 0.6165], ["O", 0.444, 0.4756, 0.6814], ["O", 0.6018, 0.1662, 0.8941], ["O", 0.8225, 0.1438, 0.9118], ["Si", 0.3034, 0.3376, 0.4133], ["O", 0.7872, 0.4535, 0.2], ["O", 0.5987, 0.4036, 0.8116], ["O", 0.4493, 0.482, 0.1186], ["Si", 0.9834, 0.9805, 0.567], ["Mg", 0.5761, 0.2223, 0.0657], ["O", 0.9184, 0.2738, 0.5298], ["O", 0.3457, 0.8521, 0.8666], ["Mg", 0.1431, 0.4446, 0.2076], ["O", 0.0841, 0.1395, 0.0544], ["O", 0.6952, 0.8624, 0.1816], ["O", 0.4257, 0.2693, 0.0658], ["O", 0.0516, 0.8823, 0.6329], ["O", 0.0906, 0.7943, 0.8387], ["Si", 0.4864, 0.6047, 0.65], ["Mg", 0.2506, 0.2071, 0.7192], ["O", 0.9088, 0.9207, 0.8679], ["Si", 0.4315, 0.7032, 0.3922], ["Mg", 0.6821, 0.8361, 0.3499], ["Mg", 0.7105, 0.4752, 0.6798], ["Mg", 0.6947, 0.7621, 0.6253], ["O", 0.8547, 0.948, 0.5557], ["O", 0.9164, 0.9281, 0.2072], ["O", 0.4252, 0.6796, 0.7468], ["Si", 0.7455, 0.0107, 0.4988], ["Mg", 0.9148, 0.4001, 0.1135], ["O", 0.7056, 0.5472, 0.9453], ["O", 0.3949, 0.4321, 0.9049], ["Si", 0.4629, 0.4756, 0.2587], ["O", 0.6254, 0.6773, 0.1234], ["O", 0.1121, 0.1301, 0.2731], ["O", 0.9899, 0.475, 0.7439], ["O", 0.7615, 0.8008, 0.7599], ["O", 0.5303, 0.7822, 0.3393], ["Mg", 0.5311, 0.812, 0.166], ["Si", 0.376, 0.3918, 0.0423], ["O", 0.546, 0.0851, 0.6925], ["O", 0.4584, 0.8793, 0.6688], ["O", 0.2443, 0.4088, 0.0724], ["Si", 0.1683, 0.4792, 0.4416], ["O", 0.4471, 0.9011, 0.0598], ["O", 0.5933, 0.4415, 0.2759], ["Si", 0.0357, 0.8932, 0.9103], ["Si", 0.7236, 0.4289, 0.319], ["O", 0.9607, 0.2589, 0.7581], ["O", 0.7892, 0.7809, 0.9893], ["O", 0.0841, 0.02, 0.8718], ["O", 0.3148, 0.7649, 0.3836], ["O", 0.7176, 0.3471, 0.5969], ["O", 0.0653, 0.6672, 0.6592]]}, "run_times": ["r²SCAN and HSE06 on the channel's crystal in our DFT code (8 atoms): 40 s on 16 vCPUs (AMD EPYC).", "melt, quench and vibrations of the glass with PET-MAD, 6 runs (119 atoms): 2,478 to 2,575 s each on 4 vCPUs (AMD EPYC).", "r²SCAN relaxation of the glass in our DFT code, 6 runs (119 atoms): 84 to 289 s each on 16 vCPUs (AMD EPYC).", "levels of the glass in our DFT code, once with HSE06 and twice with dielectric-dependent PBE0, 6 runs (119 atoms): 257 to 471 s each on 16 vCPUs (AMD EPYC, Intel Xeon).", "melt and quench of the insulator on the channel with PET-MAD, 10 runs (239 atoms): 712 to 1,628 s each on 16 vCPUs (AMD EPYC, Intel Xeon).", "r²SCAN relaxation of the stack in our DFT code, 10 runs (239 atoms): 138 to 617 s each on 16 vCPUs (AMD EPYC, Intel Xeon)."]}